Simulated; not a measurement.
{"formula": "AgInS2", "space_group": "R-3m", "property": "point defect", "of": {"defect": "Sr on Ag's site"}, "method": {"name": "r²SCAN supercell at one k-point, searched from several starting structures in PBEsol, corrected for its size, and set against HSE06's band edges", "program": "VASP 6.6.1, with our DFT code for the band edges and the permittivity, and pydefect 0.10.1 for the correction", "known_error": "Twenty donors' levels were 0.15 eV from measured ones on average, but the seven deeper than 0.1 eV were 0.4 off and the worst 1.4; formation energies were 0.5 eV off for Schottky and Frenkel pairs, nearly all in halides, and a like calculation of neutral oxygen vacancies was 0.8 eV off."}, "notes": ["Charges from +1 to −1 were calculated, in a supercell of 48 atoms whose images lie 10.2 Å apart. There, at one mean-value k-point, away from Γ, VASP relaxed eight defect structures with PBEsol, and then, with r²SCAN, the best at each charge that the defect held. A relaxation stops, often at its first step in the second functional, once it is predicted to gain under 4 meV more in the first or 8 meV in the second, and that gain is counted. One that runs out of steps may have up to 50 meV left. The size correction (after Kumagai and Oba) uses a static permittivity of 17 to 28 by axis. Across a direct gap of only 0.43 eV that permittivity may be too large, and so the correction too small.", "Only the nearest neighbours are listed, so longer bonds may be left out.", "The remaining notes are on the crystal's structure and ground state.", "The measured crystal that matches it was made under high pressure, and may be only metastable at normal pressure.", "A real form can lie above another if it is made at high pressure or temperature. DFT can also misrank two forms, as r²SCAN puts rutile above anatase, and hcp Co above bcc.", "r²SCAN puts Cu's and Ag's filled d levels too high, so such a compound's gap is typically 0.6 to 1.1 eV too narrow, and can close."], "caution": "Some of these results are doubtful; see the notes after them.", "values": {"host_band_gap_eV": 0.91, "stable_charges": [1, 0], "transition_levels": [{"charges": "+1/0", "above_valence_band_eV": 0.9, "below_conduction_band_eV": 0.01, "kind": "shallow donor"}], "formation_energy_with_fermi_level_at_valence_band_top_eV": {"+1": -0.42, "0": 0.48}, "formation_energy_with_fermi_level_in_mid_gap_eV": 0.04, "growth_for_these_energies": {"favours_the_defect": "most", "chemical_potentials_from_elements_at_0_K_eV": {"Sr": -4.69, "Ag": 0.0}, "in_equilibrium_with": ["the phases into which the crystal would decompose, in its place", "elemental Ag", "solid SrIn₂S₄ from the Materials Project"]}}, "structure": {"cell": {"a": 3.787, "c": 19.266}, "sites": [["Ag", "3a", 0, 0, 0], ["In", "3b", 0, 0, 0.5], ["S", "6c", 0, 0, 0.2442]], "relaxed_in": "r²SCAN", "starting_structure": "a calculated one from the Materials Project"}, "ground_state": {"method": "r²SCAN", "program": "our DFT code", "energy_above_hull_meV_per_atom": 44, "magnetic_order": "none"}, "notes_on_the_results": {"notes": ["Aligned by the mean electrostatic potential, HSE06's valence-band top lies 0.45 eV below r²SCAN's, and its conduction-band bottom 0.07 eV above r²SCAN's, whose gap is 0.38 eV with the supercell's settings. Unless it is said below, a deep level stays put while those edges move, so its depth changes by that edge's shift.", "The level (+1/0) is shallow: no deeper state of its electron was found by a search that began in PBEsol, and a hydrogen-like model with a calculated band mass of 0.43 free-electron masses binds it by roughly 0.01 eV.", "At a charge of +1, it has 6 S at 2.89 Å, where Ag had 6 S at 2.78 Å.", "These energies put the crystal 13 meV per atom above its competing phases of other formulas, which is within the functional's error, so it is taken as level with them, which narrows the chemical potentials' range or fixes them.", "At a charge of −1 the extra electrons spread widely from each of the search's usual starting structures that settled in PBEsol, whose conduction band lies too low. So four distorted starting structures were relaxed again at a k-point where that band lies 0.54 eV higher. None gave a settled structure with those electrons localised in the gap. A DX centre isn't ruled out.", "With the Fermi level less than 0.42 eV above the valence-band top its energy is below zero, so it would form until it had pushed the Fermi level back.", "The remaining notes are on the crystal's structure and ground state.", "The crystal lies 44 meV per atom above another structure of this formula, a measured one (COD 1509402) in space group I-42d."]}, "run_times": {"this_property": ["Our DFT code, r²SCAN single point (4 atoms, 108 k-points): 2 s on 4 vCPUs (AMD EPYC).", "Our DFT code, HSE06 single point with band energies (4 atoms, 196 k-points, bands at 2 k-points): 20 s on 16 vCPUs (AMD EPYC).", "Our DFT code, HSE06 single point (4 atoms, 196 k-points): 10 s on 16 vCPUs (AMD EPYC).", "Our DFT code, r²SCAN single point with band energies (4 atoms, 256 k-points, bands at 4 k-points): 3 s on 4 vCPUs (AMD EPYC).", "Our DFT code, r²SCAN DFPT Γ-point phonons, permittivity and Born charges with their ground state (4 atoms, 500 k-points, 2,916-point k-mesh for the density and further k-points of its own for the field's response): 32 s on 16 vCPUs (AMD EPYC).", "pydefect, finite-size charge corrections, 7 runs: 2 s each on 4 vCPUs, summing to 14 s.", "Its runs, timed or not, include those on the perfect crystal, and any on an element, but not those behind its hull of competing phases."]}}